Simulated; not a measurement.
{"material": "amorphous Sn₅₀In₃₀Ge₂₀ oxide", "nominal_atomic_percent": {"Ge": 7.02, "In": 10.53, "O": 64.91, "Sn": 17.54}, "how_its_cells_were_made": "The learned potential PET-MAD-S 1.6 cooled 6 melts of about 98 atoms (starting temperature 3400 to 3800 K) at 76 to 84 K/ps, with its pressure corrected to DFT's, to 45% of their starting temperature, and then to 300 K in a few ps. VASP, in r²SCAN+rVV10 without spin, then relaxed each glass's atoms and volume at 0 K. Springs kept the hot anions from pairing. So fast a quench leaves more disorder than a real glass has, and the composition may really crystallise or unmix.", "cells": 6, "density": {"method": "The volume that VASP's r²SCAN+rVV10 gave after the learned potential's quench.", "known_error": "It was 4% from the measured density (root mean square) in 45 oxide glasses and dense films.", "g_per_cm3": 6.31}, "thermal_conductivity": {"method": "Calculated by the harmonic theory of Allen and Feldman, in r²SCAN+rVV10 without spin, by our plane-wave PAW DFT code. That relaxed each cell's atoms again at its volume, to 0.003 eV/Å, and found its force constants by perturbation theory, at 500 eV and Γ. They were interpolated to 4×4×4 wavevectors, with the long-ranged forces of the Born charges. A mode's diffusivity sums its couplings to the others by the heat flux, and we gave that sum's delta function a Gaussian's standard deviation of 1.1 meV, which is four spacings of the lower half of the modes. The modes have Bose–Einstein statistics, and the structure is frozen at every temperature. Anharmonicity, the long free paths of sound waves, any electrons' heat and a film's interfaces are left out.", "known_error": "It usually reads low, and it failed its check on films. For about 55 bulk oxide glasses at room temperature, it gave a median 0.8 of the measured value, and 0.65 to 1.1 for eight in ten. About a quarter of those were measured as diffusivities, which we multiplied by our own heat capacities. For 19 oxide and nitride films the median was 0.8 too, but that range was 0.5 to 1.6, and it predicted the changes between one laboratory's films no better than assuming none. In–Zn and In–Ga–Zn oxides read 0.45 to 0.75, and no oxide of Hf or Zr could be checked. Other temperatures are nearly unchecked, and the cold values can be much lower still, as Si₃N₄'s was at 100 K.", "numerical_tests": "In tests on three to fourteen oxide cells each, other k-points, a higher cutoff or HSE06 moved the value at 300 K by under 2%. Twice the atoms moved Al₂O₃'s by 2%, and SiO₂'s by −1 ± 8%. VASP's force constants, with our own sum, agreed within 3% in two cells.", "at_300_k_w_per_m_k": 0.744, "its_standard_error_over_the_cells": 0.02, "by_cell_at_300_k_w_per_m_k": {"1": 0.729, "2": 0.732, "3": 0.707, "4": 0.755, "5": 0.817, "6": 0.725}, "thermal_diffusivity_at_300_k_mm2_per_s": 0.305, "by_temperature_w_per_m_k": {"100 K": 0.409, "150 K": 0.541, "200 K": 0.633, "250 K": 0.698, "300 K": 0.744, "400 K": 0.8, "500 K": 0.832, "600 K": 0.85}}, "minimum_thermal_conductivity": {"method": "Cahill and Pohl's formula, for comparison, with the speeds of sound from Voigt's averages of VASP's r²SCAN+rVV10 elastic constants. For those a learned potential proposed how the ions follow a strain.", "known_error": "For about 75 oxides and nitrides, the value at 300 K was a median 1.0 times the measured one, and 0.7 to 1.6 for eight in ten. Such cells' Young's moduli average about a fifth under the measured ones, so the speeds are probably a tenth low.", "longitudinal_and_transverse_speeds_km_per_s": [4.97, 2.57], "at_300_k_w_per_m_k": 0.92, "at_high_temperature_w_per_m_k": 1.0}, "thermodynamics": {"method": "Our harmonic sums over the same r²SCAN+rVV10 modes of our DFT code, at constant volume.", "known_error": "They weren't checked against measurements. They leave out anharmonicity, expansion, the glass transition and the configurational entropy.", "heat_capacity_j_per_g_k": {"100 K": 0.164, "150 K": 0.243, "200 K": 0.305, "250 K": 0.352, "300 K": 0.387, "400 K": 0.432, "500 K": 0.458, "600 K": 0.474}, "vibrational_entropy_at_300_k_j_per_k_and_mole_of_atoms": 20.0, "zero_point_energy_mev_per_atom": 68.9}, "vibrations": {"method": "Our sums over the same harmonic r²SCAN+rVV10 modes and Allen–Feldman diffusivities of our DFT code, with the cells pooled. A participation ratio is 1 where all atoms share a mode's energy equally.", "known_error": "They weren't checked against measurements. In four cells of various glasses, VASP's wavenumbers agreed within about 5 cm⁻¹ (root mean square). So small a cell describes the lowest band poorly, and overstates a localised mode's participation ratio.", "columns": ["per cent of the modes", "their mean diffusivity in mm²/s", "per cent of the conductivity at 300 K", "their mean participation ratio at Γ", "per cent of the infrared intensity at Γ, by the Born charges of every cell"], "by_wavenumber_per_cm": {"0 to 50": [1.8, 0.809, 6.4, 0.15, 0.2], "50 to 100": [7.4, 0.49, 15.7, 0.26, 1.1], "100 to 150": [10.0, 0.419, 17.8, 0.31, 2.1], "150 to 200": [9.6, 0.363, 14.3, 0.38, 4.1], "200 to 250": [9.4, 0.303, 11.4, 0.39, 6.4], "250 to 300": [7.7, 0.232, 6.8, 0.38, 6.3], "300 to 350": [6.1, 0.199, 4.4, 0.32, 7.8], "350 to 400": [5.4, 0.189, 3.5, 0.27, 7.4], "400 to 450": [5.9, 0.209, 3.9, 0.26, 11.7], "450 to 500": [6.1, 0.237, 4.2, 0.27, 11.9], "500 to 550": [5.9, 0.233, 3.6, 0.27, 10.7], "550 to 600": [5.3, 0.241, 3.1, 0.22, 8.2], "600 to 650": [4.7, 0.209, 2.1, 0.21, 5.5], "650 to 700": [4.5, 0.157, 1.4, 0.16, 5.7], "700 to 750": [4.1, 0.126, 0.9, 0.12, 4.7], "750 to 800": [3.2, 0.096, 0.5, 0.1, 2.7], "800 to 850": [1.7, 0.032, 0.1, 0.04, 1.9], "850 to 900": [0.7, 0.04, 0.0, 0.03, 1.2], "900 to 950": [0.2, 0.007, 0.0, 0.02, 0.2], "950 to 1000": [0.1, 0.003, 0.0, 0.02, 0.1]}}, "dielectric_response": {"method": "Perturbation theory in r²SCAN+rVV10 by our DFT code, on a shifted 2×2×2 mesh, with the ions' part from the harmonic modes at Γ. One soft mode can dominate that part in a cell, so these are medians over every cell.", "known_error": "These weren't themselves checked against measurements. In 356 oxide cells both constants were a median 2% above those of a method in VASP, whose static constant erred by about 25% against measured oxides. That one was 1.6 to 1.8 times too high for five of nine films with much La or Zr, and only 0.4 to 0.6 of the four highest measured constants, those of Nb₂O₅, SrTa₂O₆, LaLuO₃ and a bismuth borate.", "electronic_dielectric_constant": 4.11, "static_dielectric_constant": 14.4, "mean_born_charges_e": {"Ge": 3.58, "In": 3.4, "O": -2.03, "Sn": 4.07}}, "run_times": ["r²SCAN+rVV10 relaxation, perturbation theory with a field and Allen–Feldman sums in our DFT code, 6 runs (97 to 102 atoms): 637 to 775 s each on 16 vCPUs (AMD EPYC)."]}